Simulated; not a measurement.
{"formula": "CaCu2S2", "space_group": "P-3m1", "property": "band gap's change with temperature", "method": {"name": "the non-adiabatic theory of Allen, Heine and Cardona, with r²SCAN's electrons and harmonic phonons from displaced atoms in a supercell, and a learned potential's thermal expansion", "program": "VASP 6.6.1, with our DFT code for the Born charges, the electronic permittivity and the expansion's effect on the gap; UPET 0.3.1 for the learned potentials; phonopy 4.13.0 to test the phonons; and our own scripts for the force constants, the longest polar waves, Fröhlich's estimate and the expansion", "known_error": "In our tests on tetrahedral group IV, III–V and II–VI semiconductors, 12 slopes near 300 K were typically 12% off measurement, mostly too gentle, and 15 zero-point shifts 40% off (most against the values in Miglio et al., arXiv:2011.12765), mostly too large in size, but other crystals may err far more: in LiH the method missed nearly all of the gap's measured fall from 0 to 300 K."}, "notes": ["Each shift, and each change of the cell, is from the static crystal, whose atoms are at rest. A band edge's shift is positive upward in energy. The edges' wave vectors are the ground state's, and a real or warm crystal may order its valleys otherwise. Excitons, spin–orbit coupling and the phonons' anharmonicity are left out.", "The thermal expansion is by the quasi-harmonic approximation to first order, in the learned potential PET-OMAD, on a structure that the potential relaxed and DFT didn't. Its strains are put on the cell that is given, and DFT gives their effect on the gap.", "Such potentials' expansions are typically 10 to 20% off measurement, and sometimes far more, and they often err on which axis expands more.", "The phonons were calculated in one supercell, of 90 atoms and with one wave vector for its electrons, and interpolated to a mesh of 30×30×18, with a correction for longer polar waves.", "The real gap of some compounds of Cu widens with warming. If this is such a crystal, even the slope's sign may be wrong. After our tests, and with our DFT code, this method gave PbTe +0.03 meV/K in all and −0.08 at a fixed lattice, against a measured +0.3 to +0.5 (quoted in arXiv:1809.02643).", "Fröhlich's binding, αħω, is what the field of the polar phonons alone would give a carrier at its band edge, and is only for comparison. Its mass is the square of the mean of √m over directions and over the edge's bands, a polar phonon's energy from the edge.", "The gap at 300 K is the ground state's gap plus the shift, so it has that gap's error.", "The remaining notes are on the crystal's structure and ground state.", "r²SCAN puts Cu's and Ag's filled d levels too high, so such a compound's gap is typically 0.6 to 1.1 eV too narrow, and can close."], "caution": "The crystal's structure or ground state is in some doubt; see the notes after the results.", "structure": {"cell": {"a": 3.894, "c": 6.506}, "sites": [["Ca", "1a", 0, 0, 0], ["Cu", "2d", "1/3", "2/3", 0.3744], ["S", "2d", "1/3", "2/3", 0.7412]], "relaxed_in": "r²SCAN", "starting_structure": "a measured one from the Crystallography Open Database"}, "values": {"slope_at_300_K_meV_per_K": -0.36, "zero_point_shift_meV": -104, "shift_at_300_K_meV": -163, "change_from_0_to_300_K_meV": -59, "band_gap_at_300_K_in_r²SCAN_eV": 1.46, "by_vibrations_at_a_fixed_lattice": {"slope_at_300_K_meV_per_K": -0.09, "zero_point_shift_meV": -66, "shift_at_300_K_meV": -68}, "by_thermal_expansion": {"slope_at_300_K_meV_per_K": -0.27, "zero_point_shift_meV": -38, "shift_at_300_K_meV": -94}, "valence_edge_at_a_fixed_lattice": {"at": "Γ", "slope_at_300_K_meV_per_K": 0.08, "zero_point_shift_meV": 35, "shift_at_300_K_meV": 45}, "conduction_edge_at_a_fixed_lattice": {"at": "Γ", "slope_at_300_K_meV_per_K": -0.01, "zero_point_shift_meV": -31, "shift_at_300_K_meV": -23}, "frohlich_coupling": {"hole": 0.89, "electron": 0.51}, "frohlich_binding_meV": {"hole": 33, "electron": 19}, "frohlich_mass_m_e": {"hole": 0.7, "electron": 0.22}, "mean_electronic_permittivity": 7.4, "mean_static_permittivity": 12.6, "mean_polar_phonon_meV": 37, "mean_phonon_meV": 22, "rms_displacement_along_one_axis_pm": {"S": {"0 K": 5.0, "300 K": 8.6}, "Ca": {"0 K": 5.0, "300 K": 8.9}, "Cu": {"0 K": 5.5, "300 K": 12.6}}, "volume_change_in_a_learned_potential_percent": {"0 K": 0.82, "300 K": 2.07}, "axes_change_at_300_K_in_a_learned_potential_percent": {"a": 0.63, "c": 0.78}}, "ground_state": {"method": "r²SCAN", "program": "our DFT code", "energy_above_hull_meV_per_atom": 17, "band_gap_eV": 1.62, "magnetic_order": "none"}, "notes_on_the_results": {"notes": ["A second learned potential, PET-MAD, gives its own expansion, likewise of a structure that it relaxed, which moves the gap by −30 meV at 0 K and −81 meV at 300 K, with a slope of −0.233 meV/K.", "Halving that mesh moves the shifts at 0 and 300 K by 8 and 2 meV, and the slope by 0.04 meV/K.", "In VASP's runs for the vibrations, the gap between the wave vectors of the ground state's edges is 1.63 eV before any shift.", "The remaining notes are on the crystal's structure and ground state.", "Only estimates put some other structures of this formula higher, so one may still be lower. They rest partly on a stored DFT result in our DFT code's r²SCAN+rVV10, shifted by a fit to the scale of our DFT code's r²SCAN, and partly on a structure that a learned potential relaxed, and DFT didn't."]}, "run_times": {"this_property": ["Our DFT code, r²SCAN single point, 8 runs (5 atoms): from 5 s (196 k-points) to 8 s (450 k-points) on 4 vCPUs (AMD EPYC), summing to 53 s.", "Our DFT code, r²SCAN DFPT permittivity and Born charges with their ground state (5 atoms, 196 k-points, further k-points of its own for the field's response): 44 s on 4 vCPUs (AMD EPYC).", "The learned potential PET-OMAD, relaxation, and quasi-harmonic phonons in supercells (5-atom unit cell): 56 s on 4 vCPUs (AMD EPYC).", "Our DFT code, r²SCAN single point with band energies, 7 runs (5 atoms, 144 k-points, bands at 51 k-points): 6 to 8 s each on 4 vCPUs (AMD EPYC), summing to 49 s.", "The learned potential PET-MAD, relaxation, and quasi-harmonic phonons in supercells (5-atom unit cell): 82 s on 4 vCPUs (AMD EPYC)."]}}